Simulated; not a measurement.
{"formula": "SnO", "space_group": "P4/nmm", "property": "dilute substitutional solute", "of": {"solute": "Sb"}, "method": {"name": "r²SCAN+rVV10 supercell, relaxed in a fixed cell and corrected for its strain", "program": "dft", "known_error": "In pure non-magnetic metals, plain r²SCAN missed 22 measured heats of solution by 0.13 eV on average and up to 0.5, 32 changes of volume by 0.6 Å³ and up to 3.8, with transition metals' the worst, and 18 bindings with a vacancy by 0.07 eV and up to 0.2, and all three heats at saturation were 0.3 to 0.7 eV too high; no compound was checked."}, "notes": ["One atom of Sb took the place of one of Sn or O in a supercell of 64 atoms that repeats every 10.7 Å, and the atoms were relaxed in the fixed cell. Each of two unlike sites was calculated.", "No site between the atoms was calculated. Each relaxation kept its starting symmetry, so a lower form with less would have been missed. Zero-point motion and the entropy of vibrations are left out.", "The values leave out spin–orbit coupling."], "caution": "Some of these results are doubtful; see the notes after them.", "structure": {"origin_choice": 2, "cell": {"a": 3.794, "c": 4.767}, "sites": [["Sn", "2c", 0.25, 0.25, 0.2403], ["O", "2a", 0.75, 0.25, 0]], "relaxed_in": "r²SCAN+rVV10", "starting_structure": "a measured one from the Crystallography Open Database"}, "values": {"replaces": "Sn", "heat_of_solution_from_its_element_eV": 1.24, "chemical_potential_of_the_replaced_atom_for_that_heat_from_its_element_eV": 0.0, "heat_of_solution_at_saturation_eV": 1.26, "change_of_volume_Å3_per_solute_atom": -5.3, "strongest_binding_with_a_neighbouring_vacancy_eV": 0.93, "that_vacancy_is_of": "Sn"}, "ground_state": {"method": "r²SCAN+rVV10", "program": "dft", "energy_above_hull_meV_per_atom": 39, "magnetic_order": "none"}, "notes_on_the_results": {"notes": ["Its heat of solution on Sn is 1.24 eV, counted from rhombohedral Sb (space group R-3m). That is for the growth of the host that favours the solute most, with a chemical potential, counted from the element at 0 K, of 0.00 eV for Sn, in equilibrium with solid SnO₂ from the Materials Project. It would be 4.64 eV on O, in the growth that favours each. At saturation the heat on Sn is 1.26 eV, with chemical potentials, counted from the elements at 0 K, of −0.02 eV for Sb and 0.00 eV for Sn, in equilibrium with solid SnO₂ from the Materials Project and solid SnSb from the Materials Project. The higher that is, the less dissolves. The host lies 39 meV per atom above its competing phases, which set the chemical potentials. Its own atoms' are on average that much higher, and one element's may be several times that, which would shift the heats.", "Relaxing moves the nearest atoms: 4 O by 0.05 Å inwards on average. By the cell's stress and the host's bulk modulus, each atom of Sb would shrink the crystal by 5.3 Å³, or 31% of a mean atom's volume. No moment was put on the solute.", "Its binding energy with a vacancy of Sn at 3.53 Å is 0.93 eV, so they attract. There the Sb, which is on Sn, moves 0.18 Å towards the empty site. With other neighbours it is 0.83 eV for Sn at 3.79 Å, 0.56 eV for Sn at 3.65 Å and 0.26 eV for O at 2.22 Å. Each is counted from the solute and the vacancy in cells of their own, with every cell corrected for its strain. A lone vacancy takes 1.37 eV on O and 1.63 eV on Sn, in the growth for which the heat of solution is given.", "Only the neutral solute was calculated. The host's bands only touch or overlap slightly, so the real crystal may have a gap, and a charged solute may then cost less.", "The remaining notes are on the crystal's structure and ground state.", "Only estimates put some other structures of this formula higher, so one may still be lower. They rest partly on a stored DFT result in the DFT code's r²SCAN+rVV10, and partly on structures that a learned potential relaxed, and DFT didn't.", "The ground state's bands, in r²SCAN+rVV10, touch or overlap only slightly, and that functional can close a real gap."]}, "run_times": {"this_property": ["Choice of a supercell: 3 s on 16 vCPUs (AMD EPYC).", "r²SCAN+rVV10 single point, 3 runs (4 atoms, 576 k-points): 5 s each on 4 vCPUs, summing to 15 s.", "r²SCAN+rVV10 single point, 16 runs: from 34 s to 74 s (both of those: 63 atoms, 16 k-points, spin-polarised) on 16 vCPUs (AMD EPYC), summing to 13 min.", "r²SCAN+rVV10 relaxation in a fixed cell, 16 runs (16 k-points): from 28 s (64 atoms, 4 steps) to 73 s (64 atoms, 5 steps) on 16 vCPUs (AMD EPYC), summing to 13 min.", "Together these used 7.0 vCPU-hours.", "Its runs, timed or not, include those on the perfect crystal, but not any shared ones behind its elements' energies and its competing phases."]}}